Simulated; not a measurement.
{"formula": "Tb2Cu(SO4)2(OH)4", "space_group": "P2_1/c", "property": "band gap and magnetic moments under pressure", "method": {"name": "r²SCAN, from cells of slightly less and more volume with the shape and atoms relaxed, at 0 K", "program": "our DFT code", "known_error": "In our tests of r²SCAN on nine mostly stiff crystals without moments, the gap's dE/d ln V was on average 1.0 eV from the measured one and its dE/dP 7 meV per GPa, though a soft crystal's error per GPa can be many times that, and those tests say nothing of a magnet's slopes; none of those tests used our PAW files with 4f in the core."}, "notes": ["With 4f held in the core, the band edges are those of the other electrons, and the real crystal may have a 4f level between them.", "The remaining notes are on the crystal's structure and ground state.", "Tb is calculated as trivalent, with its 4f electrons held in the core, so their moment and levels are left out. Its PAW file is pslibrary's, regenerated with an added f projector that was set by agreement with VASP.", "Tb's filled 4f level can really lie above the anions' bands, and narrow the gap greatly.", "r²SCAN can choose the wrong magnetic order, or give one to a crystal that really has none."], "caution": "Some of these results are doubtful; see the notes after them.", "values": {"gap_slope_with_pressure_meV_per_GPa": 0.9, "gap_slope_with_log_volume_eV": -0.07, "least_direct_gap_slope_with_log_volume_eV": -0.01, "log_moment_slope_with_log_volume": 0.03, "hydrostatic_bulk_modulus_GPa": 78.9}, "structure": {"cell": {"a": 6.272, "b": 6.669, "c": 10.711, "beta": 98}, "sites": [["Tb", "4e", 0.0765, 0.0079, 0.3189], ["Cu", "2a", 0, 0, 0], ["H", "4e", 0.2501, 0.7134, 0.6231], ["H", "4e", 0.2736, 0.621, 0.3867], ["S", "4e", 0.3615, 0.1693, 0.6291], ["O", "4e", 0.1051, 0.6819, 0.6373], ["O", "4e", 0.1217, 0.6574, 0.373], ["O", "4e", 0.1961, 0.0574, 0.5402], ["O", "4e", 0.2501, 0.1934, 0.744], ["O", "4e", 0.4126, 0.1399, 0.0761], ["O", "4e", 0.4495, 0.5407, 0.8389]], "relaxed_in": "r²SCAN", "starting_structure": "a measured one from the Crystallography Open Database"}, "ground_state": {"method": "r²SCAN", "program": "our DFT code", "energy_above_hull_meV_per_atom": 0, "band_gap_eV": 1.97, "magnetic_order_without_4f_moments": "antiferromagnetic"}, "notes_on_the_results": {"notes": ["With 2% less and more volume (steps of 0.02 in ln V), and the shape and atoms relaxed, in the same magnetic order, the pressure changes by +1.64 and −1.52 GPa, which is a bulk modulus of 78.9 GPa. Each 1% of volume changes a by 0.31%, b by 0.45% and c by 0.27%, and the angles too.", "The r²SCAN gap changes by +2 meV when squeezed and by −1 meV when stretched, so dE/d ln V is −0.07 eV and dE/dP is 0.9 meV per GPa.", "The least direct gap changes by 0 meV when squeezed and by −1 meV when stretched, so its dE/d ln V is −0.01 eV and its dE/dP is 0.2 meV per GPa.", "The integral of the spin density's size, which is 0.05 μB per atom, changes by −0.07% when squeezed and by +0.05% when stretched, so d ln m/d ln V is 0.03.", "A slope of under 1 eV in the volume is within the method's error, so even its sign is unsure.", "The remaining notes are on the crystal's structure and ground state.", "Without a U, the gap in r²SCAN of a compound with moments on an open d shell can be several times too narrow."]}, "run_times": {"this_property": ["Our DFT code, r²SCAN relaxation in a fixed cell, 7 runs (42 atoms, 90 k-points, spin-polarised): from 92 s to 5.5 min (both of those: 6 steps) on 16 vCPUs, summing to 22 min.", "Our DFT code, r²SCAN single point with band energies, 3 runs (42 atoms, 90 k-points, bands at 54 k-points, spin-polarised): 1.8 to 2.0 min each on 16 vCPUs (Intel Xeon), summing to 5.7 min.", "Together these used 7.4 vCPU-hours."]}}